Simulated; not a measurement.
{"formula": "Ta2PtAl3", "space_group": "R-3m", "property": "optical response and colour of a metal", "method": {"name": "r²SCAN", "program": "dft", "known_error": "In our tests on 21 metals, its reflectance near 633 nm missed the measured one by 4 percentage points in the median, but by 19 to 28 in copper, TiN and AuAl₂, and in an earlier test by 38 in VN."}, "notes": ["The spectrum is that of independent particles, without local fields or spin–orbit coupling. The free electrons' damping isn't calculated, but taken as 0.1 eV. The transitions between bands are smeared by 0.1 eV, and their lifetimes, which would smooth peaks and dips, are left out.", "A reflectance is a flat surface's at normal incidence, and the colour is that of its mirror reflection in daylight. They and ε are means over polarisations. The film is free-standing and has that mean ε, and the sunlight is AM1.5G. The sphere is far smaller than the wavelength, and a value for a range is a mean over photon energy.", "The lowest plasmon is taken as the first energy at which ε₁ rises through zero with an ε₂ under 2, or under 5 if that zero is sharp. The strongest peak of energy loss can lie far higher. Over 8 eV ε₁ often grazes zero, so the plasmon can be many eV wide, and another zero could have counted. Its energy hasn't been tested against measurement."], "caution": "The crystal's structure or ground state is in some doubt; see the notes after the results.", "structure": {"cell": {"a": 5.148, "c": 12.112}, "sites": [["Ta", "6c", 0, 0, 0.3795], ["Pt", "3a", 0, 0, 0], ["Al", "9d", 0.5, 0, 0.5]], "relaxed_in": "r²SCAN", "starting_structure": "a calculated one, made by putting other elements into a structure from the Materials Project or the Crystallography Open Database and relaxing it with the learned potential PET-OMat"}, "values": {"unscreened_plasma_energy_of_free_electrons_eV": 4.0, "least_unscreened_plasma_energy_over_polarisations_eV": 3.88, "polarisation_of_plasmon_and_onset": "none, as they are those of the mean ε", "lowest_plasmon_eV": 20.2, "interband_onset_eV": null, "reflectance_percent": {"450 nm": 53, "550 nm": 53, "633 nm": 54, "650 nm": 55}, "permittivity_at_633_nm": {"ε1": 3.6, "ε2": 22}, "interband_ε2": {"0.5 eV": 39, "0.75 eV": 25, "1 eV": 27, "1.25 eV": 28, "1.5 eV": 31, "2 eV": 22, "3 eV": 15, "5 eV": 10}, "colour_CIELAB": {"L*": 78, "a*": 2, "b*": 0, "C*": 2}, "sunlight_absorbed_by_an_opaque_piece_percent": 44, "daylight_through_a_10_nm_film_percent": 20, "width_of_hyperbolic_range_eV": 0.0, "absorption_of_a_small_sphere_in_water_um2_per_um3": {"400 to 700 nm": 14, "700 to 1350 nm": 4.2}, "mean_interband_ε2_from_800_to_2500_nm": 29}, "ground_state": {"method": "r²SCAN", "program": "dft", "energy_above_hull_meV_per_atom": 25, "magnetic_order": "none"}, "notes_on_the_results": {"notes": ["The free electrons' plasma energy is 4.00 eV (3.9 across c and 4.2 along c). The mean ε₁ first rises through zero at 0.80 eV, but with an ε₂ of 27 that is too damped to count as a plasmon. The lowest zero that is sharp, or has little loss, is the plasmon at 20.20 eV.", "Up to 8 eV, the mean ε₂ of the transitions between bands has local peaks of 31 at 1.5 eV and 12 at 5.3 eV. It is already over 1 at 0.3 eV, the lowest energy that is looked at, so no onset is given. A clear window, in which it stays under 1 just above the plasmon, is looked for only where the plasmon lies under 5 eV.", "At 633 nm, by axis, ε is −1.2 + 18i across c and 13 + 31i along c. Depending on the polarisation, it reflects 53% across c and 56% along c, a contrast of 3 points.", "The absorption of a small sphere of it in water has no strong, clear peak between 0.5 and 5 eV, but rises to 33 μm² per μm³ by 5 eV. The sphere's plasmon needs ε₁ near −3.5 and a small ε₂.", "From 3.19 eV to 4.51 eV, ε₁ is negative for one polarisation and positive for another, and that is the widest of several such stretches. But to count as hyperbolic it has to be larger in size than ε₂ in both, and no such range is 0.05 eV wide. Within that stretch it comes nearest at 3.52 eV, where ε is 2.3 + 9.6i across c and −4.4 + 13i along c.", "The remaining notes are on the crystal's structure and ground state.", "The crystal lies 25 meV per atom above another structure of this formula, one from OQMD in space group P6_3/mmc."]}, "run_times": {"this_property": ["r²SCAN single point with independent-particle optics (6 atoms, 9×9×9 k-mesh, 44 empty bands, k·p interpolation between the k-points): 3.0 min on 4 vCPUs (AMD EPYC)."]}}